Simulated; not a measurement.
{"property": "migration barrier of a dopant or an impurity", "host": "GeO2", "host_structure": "rutile", "guest": "Na", "defect": "interstitial Na", "charge": 1, "unpaired_electrons": 0, "choice_of_charge": "Only this charge was tried. It needn't be the stable one at a given Fermi level.", "definition": "The highest point of the lowest path that was found on which the guest can travel without end in at least one direction, counted from the defect's lowest form (a form is a relaxed local minimum), at a fixed charge and spin. As for diffusion in equilibrium, the path needn't pass through that form, though a guest that starts there has to get out of it first. The guest may take a host atom's site while that atom stays beside it (within 3.3 Å for the lowest form, unless the path has a lower one, and about 4.7 Å on the way, or 0.3 Å more in the larger cell). It leaves out the energy to form the defect, and any trapping at others.", "method": "Plane-wave PAW DFT in our DFT code, on the host's r²SCAN lattice, with the supercell fixed and all atoms free. Forms were relaxed from many starts and joined by climbing-image elastic bands, in r²SCAN at 420 eV, in 96 sites with one mean-value k-point. The search then went on from its low forms and hops in 288 sites with one mean-value k-point. In all it took 51 relaxations and 31 bands in r²SCAN. r²SCAN's barrier is from single points on the deciding structures, at 520 eV with 2×2×2 k-points. HSE06's adds to each of those the change from r²SCAN to HSE06 in the 96-site cell, where both relaxed the forms and the bands. HSE06 had no search of its own. The barrier has no spin polarisation. Single points at 420 eV, with the searches' k-points, then tested the lowest form and the highest saddle against r²SCAN's triplet and, if that lay under 2.5 eV above, against a start with opposite spins. Warnings about magnetism can come from those. A charged cell has a uniform background, and no correction, which would nearly cancel in a barrier. There is no zero-point, thermal, spin–orbit or added dispersion term.", "known_errors": "Against measured barriers of interstitials, r²SCAN missed 13 in covalent semiconductors, mostly silicon, by 0.11 eV on average (at worst 0.75 too low); 5 of H, Li and He in TiO₂, SnO₂ and In₂O₃ by 0.42 eV on average (at worst 1.15 too low); and 10 loosely measured ones, most in nitrides, by 0.43 eV on average (at worst 1.15 too low). HSE06 did about as well. None was of a halogen or in HfO₂, ZrO₂ or Al₂O₃, and a measured barrier can include trapping or be along a harder direction. The search can miss a lower form or path. A second one, with other random starts and twice the effort, moved 3 of 97 barriers by over 0.1 eV. VASP, on the same structures, came within 0.02 eV of 18 r²SCAN barriers of closed-shell defects in hosts with a gap, on average, and 0.11 at worst.", "migration_barrier_eV": {"r2SCAN": 0.23, "HSE06": 0.21}, "r2SCAN_barrier_is_for_travel": "along [0 0 1]", "directions": {"about": "These are r²SCAN's as relaxed, and those by extent count from form A. Directions and planes are in the conventional cell, and stand for their equivalents, which together may span more dimensions than one path does. All but the lowest had a lighter search, and so are upper bounds.", "r2SCAN_barriers_by_extent_of_travel_eV": {"along [0 0 1]": 0.23, "in all three dimensions": 3.11}}, "path": {"about": "Structures and energies here are r²SCAN's as relaxed, before the final single points, and energies count from form A. A letter stands for all of a form's copies by symmetry, and a hop may be taken either way. Up to five of the lowest forms are listed, with those on the path. Other atoms than those named may lie well off their sites.", "forms": {"A": {"r2SCAN_energy_eV": 0.0, "is": "Na between the sites. Nearest to the guest are 6 O at 1.93 to 2.12 Å."}}, "hops": [{"hop": 1, "between": ["A", "A"], "largest_moves": "Na by 1.4 Å", "r2SCAN_energies_along_it_eV": [0.0, 0.11, 0.23, 0.11, 0.0], "is_the_highest": true}], "a_sequence_of_hops_that_repeats": [1], "at_the_highest_saddle": "Nearest to the guest are 4 O at 1.97 Å."}, "r2SCAN_as_relaxed_by_sites_in_the_supercell_eV": {"96": 0.25, "288": 0.23, "96, for the larger cell's form and saddle": 0.25}, "structures": {"about": "The cells are the host's r²SCAN ones. The atoms are those within 4.5 Å of the guest, in Å from it, as r²SCAN relaxed them. The saddle needn't lie beside the lowest form.", "space_group": "P4_2/mnm (136)", "conventional_cell_ang": [[4.41, 0.0, 0.0], [0.0, 4.41, 0.0], [0.0, 0.0, 2.87]], "supercell_ang": [[8.821, 8.821, 8.609], [8.821, -8.821, -8.609], [-8.821, 8.821, -8.609]], "lowest_form": ["Na 0.00 0.00 0.00", "O 1.05 1.62 0.01", "O -1.05 -1.62 0.01", "O 1.38 -0.84 -1.38", "O 1.37 -0.84 1.39", "O -1.37 0.84 1.39", "O -1.38 0.84 -1.38", "Ge 2.45 -0.02 0.01", "Ge -2.45 0.02 0.01", "Ge -0.04 -2.33 -1.43", "Ge 0.04 2.33 -1.43", "Ge -0.05 -2.33 1.44", "Ge 0.04 2.33 1.44", "O 0.87 -3.10 0.01", "O -0.87 3.10 0.01", "O 0.86 1.37 -2.83", "O -0.86 -1.37 -2.83", "O 0.86 1.37 2.84", "O -0.86 -1.37 2.84", "O 3.13 0.85 -1.44", "O -3.13 -0.85 -1.44", "O 3.13 0.85 1.46", "O -3.13 -0.85 1.46", "Ge 2.20 -0.01 -2.85", "Ge -2.20 0.01 -2.85", "Ge 2.20 -0.01 2.86", "Ge -2.20 0.01 2.86", "O 3.62 -1.39 0.01", "O -3.62 1.39 0.01", "O 1.36 3.65 -1.45", "O -1.36 -3.65 -1.45", "O 1.36 3.65 1.46", "O -1.36 -3.65 1.46", "O 0.86 -3.07 -2.86", "O -0.86 3.07 -2.86", "O 0.86 -3.07 2.87", "O -0.86 3.07 2.87"], "highest_saddle": ["Na 0.00 0.00 0.00", "O -0.98 -1.55 0.71", "O 0.98 1.55 0.71", "O -1.55 0.98 -0.71", "O 1.55 -0.98 -0.71", "Ge -0.04 -2.43 -0.72", "Ge -2.43 0.04 0.72", "Ge 2.43 -0.04 0.72", "Ge 0.04 2.43 -0.72", "O -1.34 0.82 2.07", "O 1.34 -0.82 2.07", "O -0.82 -1.34 -2.07", "O 0.82 1.34 -2.07", "Ge 0.03 2.26 2.14", "Ge -0.03 -2.26 2.14", "Ge 2.26 -0.03 -2.14", "Ge -2.26 0.03 -2.14", "O 3.12 0.86 -0.72", "O 0.86 -3.12 0.72", "O -0.86 3.12 0.72", "O -3.12 -0.86 -0.72", "O -3.11 -0.85 2.16", "O 3.11 0.85 2.16", "O -0.85 3.11 -2.16", "O 0.85 -3.11 -2.16", "O 0.86 1.35 3.56", "O -0.86 -1.35 3.56", "O -1.35 0.86 -3.56", "O 1.35 -0.86 -3.56", "O -3.65 1.38 0.73", "O 3.65 -1.38 0.73", "O -1.38 -3.65 -0.73", "O 1.38 3.65 -0.73", "Ge -2.19 0.01 3.56", "Ge 2.19 -0.01 3.56", "Ge 0.01 2.19 -3.57", "Ge -0.01 -2.19 -3.57", "O 1.36 3.61 2.16", "O -1.36 -3.61 2.16", "O 3.61 -1.36 -2.16", "O -3.61 1.36 -2.16"]}, "warnings_in_any_run_including_those_set_aside": {"cutoff_below_recommended": "The cutoff of 420 eV is below the recommended 500 eV.", "lost_moment": "An atom or the cell lost its initial magnetic moment."}, "run_times": ["a first look at one charge, with several r²SCAN relaxations side by side, in our DFT code (97 atoms): 140 s on 16 vCPUs (AMD EPYC).", "a stretch of the search, which is many r²SCAN relaxations and elastic bands, in our DFT code, 2 runs (97 to 289 atoms): 2,693 to 2,995 s each on 16 vCPUs (AMD EPYC).", "r²SCAN single point, in our DFT code, 2 runs (97 atoms): 18 to 22 s each on 16 vCPUs (AMD EPYC).", "r²SCAN single point, at the higher cutoff and on the finer mesh, in our DFT code, 2 runs (289 atoms): 321 to 377 s each on 16 vCPUs (AMD EPYC).", "relaxations in r²SCAN and then in HSE06, in our DFT code (97 atoms): 73 s on 16 vCPUs (AMD EPYC).", "elastic bands in r²SCAN and then in HSE06, with their ends' relaxations, in our DFT code (97 atoms): 255 s on 16 vCPUs (AMD EPYC).", "HSE06 single point, in our DFT code (97 atoms): 55 s on 16 vCPUs (AMD EPYC).", "r²SCAN single points that test a closed shell against spin-polarised states, in our DFT code, 3 runs (97 to 289 atoms): 44 to 350 s each on 16 vCPUs (AMD EPYC)."]}